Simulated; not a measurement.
{"formula": "KDyMnSe3", "space_group": "Cmcm", "property": "magnetic ground state among collinear orders", "method": {"name": "r²SCAN+rVV10", "program": "our DFT code", "known_error": "On insulators without a U in our tests, it told rightly whether a magnet has a net moment or is an antiferromagnet in 124 of 135, missed measured ordered moments by 0.4 μB on average, and gave an order to 9 of 22 that really have none. Its competing phases and elements may have used any of our builds. Put on one zero, their energies agreed within 0.13 meV per atom in nine of ten, but about one magnetic run in fifty ended in another state."}, "notes": ["The moments are spins alone, and a site's is that within a sphere whose radius is about 0.4 of its atom's shortest bond.", "Dy is calculated as trivalent, with its 4f electrons held in the core, so their moment and levels are left out. Its PAW file is pslibrary's, regenerated with an added f projector that was set by agreement with VASP.", "Without a U, the gap in r²SCAN+rVV10 of a compound with moments on an open d shell can be several times too narrow."], "caution": "Some of these results are doubtful; see the notes after them.", "values": {"magnetic_order_without_4f_moments": "antiferromagnetic", "kind_of_order_is_decided_in_this_method": true, "net_moment_without_4f_moments_μB_per_formula_unit": 0.0, "site_moments_without_4f_moments_μB": {"Mn": [4.1, -4.1]}, "list_of_orders": [{"order": "the ground state's order (spins opposed in all of the Mn–Mn pairs at 4.16 Å, none at 5.58 Å and half at 7.50 Å)", "energy_meV_per_magnetic_atom": -75}, {"order": "spins opposed in all of the Mn–Mn pairs at 4.16 Å, half at 5.58 Å and half at 7.50 Å", "energy_meV_per_magnetic_atom": -65}, {"order": "spins opposed in all of the Mn–Mn pairs at 4.16 Å, all at 5.58 Å and half at 7.50 Å", "energy_meV_per_magnetic_atom": -55}, {"order": "spins opposed in none of the Mn–Mn pairs at 4.16 Å, all at 5.58 Å and none at 7.50 Å", "energy_meV_per_magnetic_atom": -46}, {"order": "parallel spins", "energy_meV_per_magnetic_atom": 0}]}, "structure": {"cell": {"a": 4.133, "b": 14.423, "c": 10.928}, "sites": [["K", "4c", 0, 0.2555, 0.25], ["Dy", "4a", 0, 0, 0], ["Mn", "4c", 0, 0.5375, 0.25], ["Se", "4c", 0, 0.9346, 0.25], ["Se", "8f", 0, 0.3702, 0.5597]], "relaxed_in": "r²SCAN+rVV10", "starting_structure": "a calculated one from the Alexandria database"}, "ground_state": {"method": "r²SCAN+rVV10", "program": "our DFT code", "energy_above_hull_meV_per_atom": 22}, "notes_on_the_results": {"notes": ["By their coarse meshes of k-points, the list's energies can be several meV off.", "Spins are opposed in all of the Mn–Mn pairs at 4.13 Å and in none at 5.57 Å. The spins form alternating (110) layers, 4.0 Å apart.", "This is the lowest state found from nine collinear starts. The list's distances and energies, per Mn, are from rougher runs with fewer k-points, on the structure relaxed from parallel spins. With the two compared states relaxed and with the full k-points, this state lies 78 meV per Mn below parallel spins. The list leaves out further states, from −45 up."]}}